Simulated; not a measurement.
{"title": "HBr splitting its H–Br bond, from starts over HfBr and O, on bare monoclinic HfO₂(001) (after 1 HBr)", "sort": "a cation's further halogenation", "process": "chemical etching, by neutral molecules or atoms in a vacuum, with no ions, light or solvent", "equation": "*HfBr + HBr(g) → *HfBr–Br + H (on 1 O), where Br99 is shared with Hf82", "notation": "A star marks an atom that is bound to the rest of the solid, a dot a dangling bond, and (g) one molecule or atom in the gas. A cation is written with every halogen that touches it, shared ones included, and without its other anions, so that isn't its valence.", "surface": "bare monoclinic HfO₂(001). The surface had already been through *Hf + *O + HBr(g) → *Hf–Br + *O–H. Each earlier step gave the lowest such product that a search found, whatever its barrier.", "molecules": ["HBr, hydrogen bromide"], "series": [{"series": "A molecule parts over two of the surface's atoms (the etchant: HBr; the proton's relay: none; the earlier steps: 1 × HBr on one cation; the atoms to which its halves are drawn: a cation and O)", "what_changes": "the surface and its site", "here": "bare monoclinic HfO₂(001); Hf and O"}, {"series": "A molecule parts over two of the surface's atoms (the etchant: HBr; the proton's relay: none; the surface: bare monoclinic HfO₂(001); the atoms to which its halves are drawn: Hf and O; the earlier steps' gas: HBr)", "what_changes": "the number of earlier steps on that atom", "here": "1"}, {"series": "A molecule parts over two of the surface's atoms (the etchant: HX; the proton's relay: none; the surface: bare monoclinic HfO₂(001); the earlier steps: 1 × HX on one Hf; the atoms to which its halves are drawn: Hf and O)", "what_changes": "the halogen X", "here": "Br"}], "method": {"slab": "The slab was cut from the bulk crystal, with 4 trilayers, of which the lowest is held. Its back is bare and relaxed. For this record DFT relaxed all but the 24 held atoms of the slab's 98 (Hf₃₂HO₆₄Br), in a periodic cell of 10.18 by 10.37 Å at 90° (1.06 nm²) that is 25 Å high.", "dft": "Plane-wave PAW DFT, with a cutoff of 540 eV (around which the plane waves fade out), the Γ point alone, Gaussian smearing of 0.01 eV and a dipole correction. Each gas is one molecule in a box, at the same cutoff. Structures were converged on r²SCAN+rVV10's own forces, to 0.03 eV/Å unless a doubt says otherwise, by our optimiser, in which a learned potential only chooses the next point. Each energy is then a single point with a search for lower electronic states, magnetic ones included. The values in HSE06-D3(BJ), rev-vdW-DF2, RPBE and ωB97M-V are such single points on r²SCAN+rVV10's structures, and not those methods' own minima or saddles. RPBE has no dispersion term, so can put a state that dispersion binds, as it does a large adsorbed molecule, far too high.", "search": "Paths were searched with the potential PET-MAD (PET-MAD-S 1.6, learned from r²SCAN without spin), with D3(BJ) added. From 6 choices of reacting atoms it relaxed 296 poses with the bonds half made, tried to climb from 16 of them to saddles, and drove the bonds from 30 other starts, and found 28 paths, repeats included. The choices were of these sorts: over two bonded atoms; over two atoms that aren't bonded. 3 of the lowest paths were then tried in DFT. A path, or another reaction altogether, may exist. Beside those counts, a second search from 27 new starts, with another learned potential, offered DFT no further path.", "zero_point_terms": "They are harmonic, from the vibrations of 11 atoms at and around the reacting bonds, with all the others held.", "warnings": "The optimiser's points go through the program's interface for dynamics, which can warn of a trajectory's energy whenever the search jumps to an unrelated structure. A real change of electronic state at a given structure shows against its single point, and is then listed as a doubt."}, "known_errors": ["This sort of step hasn't been checked against measurements. Where 17 saddles from the same search were set against experiments, mostly for small molecules on silicon and metals, r²SCAN+rVV10's energy from the gas was off by 0.38 eV on average (70% of their mean size), and too low in 16.", "In a random 44 steps with a whole barrier, a harder search from another seed moved that by a mean 0.04 eV (3%), and lowered no highest saddle by over 0.05 eV, but in two it found only a barrier 0.3 or 0.5 eV (5 or 48%) higher. Of eight with a partial or stray path, it lowered one by 1.05 eV (75% of those barriers' mean). Of 11 with no barrier, it gave a saddle in one. ", "Energies are electronic ones, extrapolated to no smearing, with no zero-point, thermal or entropy terms and no spin–orbit coupling. They hold for this slab and coverage, and the slab's size wasn't varied for this case.", "A surface that earlier steps prepared may not be in its lowest form. "], "doubts": ["Some of these results are doubtful; see the notes after them."], "reacting_bonds": {"mechanism_searched": "The molecule's Br goes to Hf. Its H is drawn towards O, but may end elsewhere.", "where_the_product's_search_began": "over two atoms that aren't bonded", "bonds_to_form": ["Hf85–Br99"], "bonds_to_break": ["Br99–H100"], "pairs_that_the_search_drew_together": ["O90–H100"]}, "outcome": "No path for this step was found, so the barrier is unknown. The search ended thus: “A fragment took another site first.” The product is the lowest that a separate search with the potential found, relaxed by DFT. That was the first search's, and a lower one was then found. The lowest product found is another form of *HfBr–Br + H (on 1 O).", "values": [{"quantity": "barrier", "definition": "No path was found.", "eV": null}, {"quantity": "adsorption energy", "definition": "The energy of the adsorbed complex less that of the reactants apart. It's negative where the gas binds, before it reacts. Only places near the reacting sites were searched.", "eV": {"HSE06-D3(BJ)": -0.57, "rev-vdW-DF2": -0.42, "RPBE": 0.07, "ωB97M-V": -0.55}, "zero_point_term_to_add_eV": {"r²SCAN+rVV10": 0.05}}, {"quantity": "reaction energy", "definition": "The energy of the surface after the step less that of the reactants apart. It's negative where the step releases energy.", "eV": {"r²SCAN+rVV10": -1.23, "HSE06-D3(BJ)": -1.33, "rev-vdW-DF2": -0.91, "RPBE": -0.01, "ωB97M-V": -1.27}, "agreement": "The slab's 4 methods with dispersion agree on the sign, and span 0.42 eV, or 34% of r²SCAN+rVV10's value.", "zero_point_term_to_add_eV": {"r²SCAN+rVV10": 0.17}}, {"quantity": "reaction energy to the lowest product found", "definition": "The energy of the same bond's splitting, to the lowest product found, which was built from another halogen's product of this step, and relaxed by DFT. No path to that product was calculated. This case's series take this value. Its route or site: over two atoms that aren't bonded. In it Hf85 is bonded to O93, O77, O74, O69, Br97 and Br99; O90 is bonded to H100, Hf87 and Hf82; Br99 is bonded to Hf85 and Hf82; H100 is bonded to O90. The lowest product also has Hf83–Br97 formed, which its energy includes.", "eV": {"r²SCAN+rVV10": -1.66, "HSE06-D3(BJ)": -1.77, "rev-vdW-DF2": -1.37, "RPBE": -0.68, "ωB97M-V": -1.68}, "agreement": "The slab's 4 methods with dispersion agree on the sign, and span 0.40 eV, or 24% of r²SCAN+rVV10's value. RPBE, without dispersion, has the same sign as r²SCAN+rVV10."}], "states": {"about": "All of these are r²SCAN+rVV10's, unless a key names another method. An atom's number is its place in the cell, and a bonded neighbour is any atom within about 1.3 times the sum of the covalent radii, which at a saddle can be a mere contact. Energies count from the surface before the step, with any arriving gas far away. Stiff vibrations are the harmonic ones above 1300 cm⁻¹, of the atoms around the reacting bonds alone. A slab's gap and edges are those of the whole thin slab at its k-points, surface states and underside included, so they aren't the material's own. Where a molecule has no bound empty level, its LUMO is a state of its box. The dipole is the whole cell's, and is positive where its positive end is on top.", "in_order": [{"state": "the surface before the step", "is": "a minimum", "bonded_neighbours_Å": {"Hf85": "O93 1.91, O77 1.95, O74 2.08, O69 2.16, Br97 2.57", "O90": "Hf82 1.98, Hf87 2.10"}, "bader_charges_e": {"Hf85": 2.57, "O90": -1.32}, "gap_eV": {"r²SCAN+rVV10": 4.18, "HSE06-D3(BJ)": 5.27}, "band_edges_from_the_vacuum_eV": {"r²SCAN+rVV10": {"highest_filled": -7.6, "lowest_empty": -3.42}, "HSE06-D3(BJ)": {"highest_filled": -8.32, "lowest_empty": -3.05}}, "dipole_e_Å": -0.16}, {"state": "the arriving gas", "is": "a molecule of HBr", "lengths_Å": {"Br99–H100": 1.42}, "stiff_vibrations_per_cm": [2637], "bonded_neighbours_Å": {"Br99": "H100 1.42", "H100": "Br99 1.42"}, "bader_charges_e": {"Br99": -0.13, "H100": 0.13}, "homo_lumo_gap_eV": {"r²SCAN+rVV10": 6.8, "HSE06-D3(BJ)": 7.31}}, {"state": "the adsorbed complex", "is": "a minimum off the path, the lowest that was found with the gas whole, which may lie at another site", "lengths_Å": {"Br99–H100": 1.43, "Br99–Hf87": 2.95, "Br99–O95": 2.95}, "stiff_vibrations_per_cm": [2565], "bonded_neighbours_Å": {"Hf87": "O79 2.04, O95 2.07, O90 2.14, O76 2.15, O92 2.17, O71 2.30, Br99 2.95", "O95": "Hf83 1.96, Hf87 2.07", "Br99": "H100 1.43, Hf87 2.95", "H100": "Br99 1.43"}, "bader_charges_e": {"Hf87": 2.73, "O95": -1.3, "Br99": -0.11, "H100": 0.18, "sum over the atoms from the gas": 0.06}, "gap_eV": {"r²SCAN+rVV10": 4.2, "HSE06-D3(BJ)": 5.29}, "dipole_e_Å": 0.04, "other_bonds_since_the_reactants": "Hf87–Br99 formed"}, {"state": "the surface after the step", "is": "a minimum", "energy_eV": -1.23, "lengths_Å": {"Hf85–Br99": 2.93, "Br99–H100": 2.12, "O90–H100": 0.98}, "stiff_vibrations_per_cm": [3481], "bonded_neighbours_Å": {"Hf85": "O93 1.93, O77 2.01, O74 2.10, O69 2.14, Br97 2.69, Br99 2.93", "O90": "H100 0.98, Hf87 2.19, Hf82 2.24", "Br99": "Hf82 2.85, Hf85 2.93", "H100": "O90 0.98"}, "bader_charges_e": {"Hf85": 2.6, "O90": -1.31, "Br99": -0.65, "H100": 0.57, "sum over the atoms from the gas": -0.07}, "gap_eV": {"r²SCAN+rVV10": 3.66, "HSE06-D3(BJ)": 4.55}, "band_edges_from_the_vacuum_eV": {"r²SCAN+rVV10": {"highest_filled": -6.95, "lowest_empty": -3.29}, "HSE06-D3(BJ)": {"highest_filled": -7.47, "lowest_empty": -2.92}}, "dipole_e_Å": -0.08, "other_bonds_since_the_reactants": "Hf82–Br99 and Hf84–Br97 formed"}]}, "structures": {"about": "Positions in Å of the reacting groups and the atoms that hold them, with the vacuum along +z. The minima and saddles are r²SCAN+rVV10's. The slab is periodic in its plane, so two bonded atoms may be printed a cell apart.", "the surface before the step": "O69 2.73 1.32 13.35; O74 3.15 -1.19 13.94; O77 5.12 1.52 14.39; Hf82 1.61 -2.37 14.81; Hf85 3.64 0.46 15.11; Hf87 -1.24 0.19 15.07; O90 0.45 -0.96 15.56; O93 2.53 1.73 16.00; Br97 4.44 -1.02 17.05", "the surface after the step": "O69 2.70 1.25 13.39; O74 3.25 -1.28 13.93; O77 5.04 1.53 14.38; Hf82 1.83 -2.57 14.80; Hf85 3.57 0.40 15.15; Hf87 -1.29 0.28 14.98; O90 0.64 -0.73 15.27; O93 2.54 1.79 16.01; Br97 5.60 -0.87 16.37; Br99 2.54 -1.33 17.27; H100 0.86 -0.61 16.21"}, "notes_on_the_results": {"doubts": ["One of the potential's lowest adsorbed complexes reacted as DFT relaxed it, by this step or another, so there may be a way with no barrier."]}, "run_times": ["search for the lowest product with the learned potential PET-MAD and D3(BJ), 2 runs (98 to 100 atoms): 523 to 559 s each on 16 vCPUs (AMD EPYC).", "r²SCAN+rVV10 relaxation, with the learned potential PET-MAD choosing the steps, 10 runs (96 to 100 atoms): 39 to 300 s each on 16 vCPUs (AMD EPYC, AMD EPYC 9755, Intel Xeon).", "r²SCAN+rVV10 single point, with a search for lower electronic states, 10 runs (96 to 100 atoms): 68 to 166 s each on 16 vCPUs (AMD EPYC, AMD EPYC 9755, Intel Xeon).", "r²SCAN+rVV10 relaxation of a molecule in the DFT code, with the learned potential PET-MAD choosing the steps (2 atoms): 13 s on 8 vCPUs (AMD EPYC).", "r²SCAN+rVV10 single point of a molecule in the DFT code, with a search for lower electronic states (2 atoms): 16 s on 8 vCPUs (AMD EPYC).", "relaxations with the learned potential PET-MAD and D3(BJ) (98 atoms): 331 s on 8 vCPUs (AMD EPYC).", "search for the step's paths with the learned potential PET-MAD and D3(BJ), 2 runs (100 atoms): 1,358 to 3,619 s each on 16 vCPUs (AMD EPYC, Intel Xeon).", "starts for a second search with the learned potential PET-MAD and D3(BJ), 2 runs (100 atoms): 244 to 396 s each on 8 vCPUs (AMD EPYC, Intel Xeon).", "searches for saddles and their ends with a learned potential, and not DFT, 2 runs (100 atoms): 76 to 96 s each on one shared H100.", "r²SCAN+rVV10 search for saddles and their ends in the DFT code, with the learned potential PET-MAD choosing the steps, 2 runs (100 atoms): 1,414 to 1,607 s each on 16 vCPUs (AMD EPYC, Intel Xeon).", "rev-vdW-DF2 single point, with a search for lower electronic states, 4 runs (98 to 100 atoms): 41 to 98 s each on 16 vCPUs (AMD EPYC, AMD EPYC 9755).", "RPBE single point, with a search for lower electronic states, 4 runs (98 to 100 atoms): 29 to 78 s each on 16 vCPUs (AMD EPYC, AMD EPYC 9755, Intel Xeon).", "HSE06-D3(BJ) single point, with a search for lower electronic states (100 atoms): 19 s on one H100.", "ωB97M-V single point, with a search for lower electronic states (100 atoms): 38 s on one H100.", "rev-vdW-DF2 single point of a molecule in the DFT code, with a search for lower electronic states (2 atoms): 11 s on 8 vCPUs (AMD EPYC).", "RPBE single point of a molecule in the DFT code, with a search for lower electronic states (2 atoms): 6 s on 8 vCPUs (AMD EPYC).", "HSE06-D3(BJ) single point of a molecule in the DFT code, with a search for lower electronic states (2 atoms): 13 s on 8 vCPUs (AMD EPYC).", "ωB97M-V single point of a molecule in the DFT code, with a search for lower electronic states (2 atoms): 33 s on 8 vCPUs (AMD EPYC).", "HSE06-D3(BJ) single point, with a search for lower electronic states, 3 runs (98 to 100 atoms): 15 to 20 s each on one H200.", "ωB97M-V single point, with a search for lower electronic states, 3 runs (98 to 100 atoms): 30 to 40 s each on one H200.", "r²SCAN+rVV10 force constants by finite differences in the DFT code, 3 runs (98 to 100 atoms): 368 to 652 s each on 16 vCPUs (AMD EPYC, Intel Xeon).", "r²SCAN+rVV10 force constants by finite differences in the DFT code (2 atoms): 20 s on 8 vCPUs (AMD EPYC)."]}